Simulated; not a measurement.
{"formula": "Ca2Pt", "space_group": "P-62m", "property": "relaxed structure and formation energy", "method": {"name": "r²SCAN", "program": "our DFT code", "known_error": "On alloys and other crystals with few anions or none in our tests, it missed measured formation enthalpies by 0.05 eV per atom and volumes by 1.5% on average. Its competing phases and elements may have used any of our builds. Put on one zero, their energies agreed within 0.13 meV per atom in nine of ten, but about one magnetic run in fifty ended in another state."}, "notes": ["A learned potential took the relaxation's first steps, and DFT finished it. No distortion of lower symmetry was looked for, except any that an order of spins or orbitals brings, so the crystal may be unstable against one.", "The values with spin–orbit coupling rest on a further run, with no atom moved. All the others leave it out. In our tests on six compounds, our DFT code and VASP differed by 0.01 eV per atom on average in the coupling's effect on the formation energy.", "The hull is built from a list of measured and predicted phases of these elements, in the same method. Most of those were relaxed by a learned potential and then loosely by DFT, which in a few left the potential's cell as it was.", "In our tests the cohesive energies of 22 transition metals missed by 0.4 eV per atom on average, and a compound carries its elements' errors in proportion.", "The states at the Fermi level are averaged over about 0.1 eV.", "A label such as Ca1 counts that element's sites, in the structure's order.", "The formation energy is relative to fcc Ca and fcc Pt."], "values": {"formation_energy_eV_per_atom": -0.797, "energy_above_hull_meV_per_atom": 20, "cohesive_energy_eV_per_atom": 4.08, "band_gap_eV": 0.0, "states_at_fermi_level_per_eV_per_atom": 0.38, "unenhanced_sommerfeld_coefficient_mJ_per_K2_per_mol_of_atoms": 0.9, "density_g_per_cm3": 5.92, "volume_Å3_per_atom": 25.72, "magnetic_order": "none", "formation_energy_with_spin_orbit_eV_per_atom": -0.765, "band_gap_with_spin_orbit_eV": 0.0, "states_at_fermi_level_with_spin_orbit_per_eV_per_atom": 0.35, "dimensions_of_bonding": 3, "is_polar": false, "nearest_neighbours_Å": {"Ca–Pt": 2.94}, "neighbours": {"Ca1": "5 Pt (1 at 3.21 and 4 at 3.22 Å) and 6 Ca (2 at 3.39 and 4 at 3.56 Å)", "Ca2": "4 Pt (2 at 2.94 and 2 at 2.98 Å) and 8 Ca (2 at 3.39, 2 at 3.48 and 4 at 3.56 Å)", "Pt1": "9 Ca (6 at 2.98 and 3 at 3.21 Å) [tricapped trigonal prism]", "Pt2": "9 Ca (3 at 2.94 and 6 at 3.22 Å) [tricapped trigonal prism]"}, "lowest_mixture_of_other_formulas": [{"formula": "Ca7Pt3", "space_group": "Pnma", "share_of_atoms": 0.667, "formation_energy_eV_per_atom": -0.769, "structure_is_by_analogy": true}, {"formula": "Ca3Pt2", "space_group": "R-3", "share_of_atoms": 0.333, "formation_energy_eV_per_atom": -0.911, "structure_is_from": "the Materials Project"}], "energy_above_that_mixture_meV_per_atom": 20}, "structure": {"cell": {"a": 7.803, "c": 4.39}, "sites": [["Ca", "3f", 0.4109, 0, 0], ["Ca", "3g", 0.7426, 0, 0.5], ["Pt", "1a", 0, 0, 0], ["Pt", "2d", "1/3", "2/3", 0.5]], "relaxed_in": "r²SCAN", "before_relaxation": {"source": "a calculated one from the Alexandria database", "space_group": "P-62m", "cell": {"a": 7.837, "c": 4.424}, "sites": [["Ca", "3f", 0.41, 0, 0], ["Ca", "3g", 0.7426, 0, 0.5], ["Pt", "1a", 0, 0, 0], ["Pt", "2d", "1/3", "2/3", 0.5]]}}, "notes_on_the_results": {"notes": ["Another structure of this formula, one built by analogy with a form of Yb₂Pt, in space group Pnma, lies 8 meV per atom below the crystal. That structure has a formation energy of −0.805 eV per atom and 26.0 Å³ per atom, and is listed with 12 atoms in its primitive cell. On its own mesh of k-points, that structure's gap is zero in r²SCAN.", "No lower state came from starting with parallel spins."]}, "run_times": {"relaxation_and_ground_state": ["The learned potential PET-MAD, first guess at the structure, which DFT may not use (9 atoms): 15 s on 4 vCPUs (AMD EPYC).", "Our DFT code, r²SCAN single point, 5 runs (9 atoms): from 10 s (200 k-points, light settings) to 26 s (539 k-points) on 4 vCPUs (AMD EPYC), summing to 97 s.", "Our DFT code, r²SCAN relaxation (9 atoms, 225 k-points, 4 steps): 22 s on 4 vCPUs (AMD EPYC).", "Our DFT code, r²SCAN single point with band energies (9 atoms, 225 k-points, bands at 116 k-points): 14 s on 16 vCPUs (AMD EPYC).", "Our DFT code, r²SCAN single point with density of states (9 atoms, 112 k-points, 896-point k-mesh for the density of states): 31 s on 4 vCPUs (AMD EPYC).", "Our DFT code, r²SCAN+SOC single point with density of states (9 atoms, 112 k-points, 896-point k-mesh for the density of states): 29 s on 16 vCPUs (AMD EPYC).", "Together these used 22 vCPU-minutes."]}}